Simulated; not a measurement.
{"formula": "Mn3Co", "space_group": "Immm", "property": "surface energy and work function", "of": {"face": "(0 1 1)", "termination": "half a plane of Mn, with Mn at 0.93 Å and Co at 1.83 Å beneath it as cut"}, "method": {"name": "r²SCAN on a slab", "program": "dft", "known_error": "In our r²SCAN tests on four faces of Fe and Ni, work functions were 0.25 to 1.0 eV too low, and Fe's mean surface energy matched measurement; other magnets' are untested."}, "notes": ["The slab was started in the crystal's magnetic order, and no other was tried at the face.", "The surface stress is rough: in our test on one face of a metal, it went from 0.8 to 1.9 N/m with the mesh and the thickness.", "The moments are sizes, for each element's outermost atoms, however deep those lie. Each is within a sphere whose radius is about 0.4 of its atom's shortest bond, so a change in that bond at the face changes the value by that alone.", "The cut leaves half of one plane on each side, and a face that ends in a whole plane can have very different values.", "The cut breaks 42.6 Mn–Mn (2.57 to 2.87 Å) and 28.4 Mn–Co (2.58 to 2.91 Å) bonds per nm², for the two new faces together.", "The slab is bare and stoichiometric. A learned potential (PET-OMat) chose its cut and starting positions, from which r²SCAN relaxed it. A reconstruction may have been missed, and no other thickness was tried.", "The remaining notes are on the crystal's structure and ground state.", "r²SCAN puts the magnetic metals Cr, Fe and Co too low in energy beside many of their compounds, so one that has been made can seem unstable, most of all where that element is among its competing phases.", "r²SCAN can give a metal moments that are too large, or that the real one lacks, and can choose the wrong order.", "r²SCAN's large moments on Mn made several metals' volumes over 5% too large in our tests."], "values": {"surface_energy_J_per_m2": 1.97, "work_function_eV": 3.9, "tensile_surface_stress_averaged_over_directions_N_per_m": 2.2, "outer_atoms_move_out_from_slab_middle_A": {"Mn": -0.06}, "moment_within_spheres_of_topmost_atoms_μB": {"Mn": 3.99, "Co": 1.69}, "their_moment_within_spheres_in_the_crystal_μB": {"Mn": 3.46, "Co": 1.64}}, "structure": {"cell": {"a": 3.101, "b": 4.113, "c": 8.11}, "sites": [["Mn", "2a", 0, 0, 0], ["Mn", "4j", 0.5, 0, 0.2534], ["Co", "2c", 0.5, 0.5, 0]], "relaxed_in": "r²SCAN", "starting_structure": "a calculated one from the Alexandria database", "slab": {"atoms": 64, "thickness_A": 14.7, "surface_cell": {"a": 6.2, "b": 9.61, "gamma": 71.2}}}, "ground_state": {"method": "r²SCAN", "program": "dft", "energy_above_hull_meV_per_atom": 46, "magnetic_order": "antiferromagnetic"}, "notes_on_the_results": {"notes": ["Another cut of this face gives 2.0 J/m², as the mean of its two sides.", "The remaining notes are on the crystal's structure and ground state.", "The crystal's relaxation began in space group Pmmn with 8 atoms in the primitive cell, and ended within 0.03 Å of the higher symmetry of space group Immm."]}, "run_times": {"this_property": ["The learned potential PET-OMat, first guess at the structure, which DFT may not use (16 atoms): 8 s on 4 vCPUs (AMD EPYC).", "The learned potential PET-OMat, screening and relaxations of candidate slabs, 3 runs (at most 96 atoms): from 27 s (1 face) to 90 s (11 faces) on 16 vCPUs (Intel Xeon), summing to 2.6 min.", "r²SCAN relaxation in a fixed cell, 4 runs (spin-polarised, cell with vacuum): from 1.8 min (32 atoms, 49 k-points, 4 steps) to 11 min (64 atoms, 24 k-points, 5 steps) on 16 vCPUs (Intel Xeon), summing to 22 min.", "r²SCAN single point, 7 runs (spin-polarised): from 47 s (16 atoms, 968 k-points) to 8.2 min (64 atoms, 54 k-points, cell with vacuum) on 16 vCPUs (Intel Xeon), summing to 27 min.", "Together these used 14 vCPU-hours.", "These runs were for 4 cuts of its faces together."]}}